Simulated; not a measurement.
{"formula": "HfNi4Cu", "space_group": "F-43m", "property": "relaxed structure and formation energy", "method": {"name": "r²SCAN", "program": "dft", "known_error": "On alloys and other crystals with few anions or none in our tests, it missed measured formation enthalpies by 0.05 eV per atom and volumes by 1.5% on average. Its competing phases and elements may have used one too. Put on one zero, their energies agreed within 0.13 meV per atom in nine of ten, but about one magnetic run in fifty ended in another state."}, "notes": ["A learned potential took the relaxation's first steps, and DFT finished it. No distortion of lower symmetry was looked for, except any that an order of spins or orbitals brings, so the crystal may be unstable against one.", "The values with spin–orbit coupling rest on a further run, with no atom moved. All the others leave it out.", "The hull is built from a list of measured and predicted phases of these elements, in the same method. Most of those were relaxed by a learned potential and then loosely by DFT, which in a few left the potential's cell as it was.", "In our tests the cohesive energies of 22 transition metals missed by 0.4 eV per atom on average, and a compound carries its elements' errors in proportion.", "The states at the Fermi level are averaged over about 0.1 eV.", "The formation energy is relative to hcp Hf, ferromagnetic fcc Ni and fcc Cu.", "Our list of phases has no other structure of this formula, so none was compared."], "structure": {"cell": {"a": 6.64}, "sites": [["Hf", "4a", 0, 0, 0], ["Ni", "16e", 0.624, 0.624, 0.624], ["Cu", "4c", 0.25, 0.25, 0.25]], "relaxed_in": "r²SCAN", "before_relaxation": {"source": "a calculated one from the Open Quantum Materials Database", "space_group": "F-43m", "cell": {"a": 6.689}, "sites": [["Hf", "4a", 0, 0, 0], ["Ni", "16e", 0.6242, 0.6242, 0.6242], ["Cu", "4c", 0.25, 0.25, 0.25]]}}, "values": {"formation_energy_eV_per_atom": -0.346, "energy_above_hull_meV_per_atom": 0, "cohesive_energy_eV_per_atom": 5.16, "band_gap_eV": 0.0, "states_at_fermi_level_per_eV_per_atom": 0.59, "unenhanced_sommerfeld_coefficient_mJ_per_K2_per_mol_of_atoms": 1.4, "density_g_per_cm3": 10.82, "volume_Å3_per_atom": 12.2, "magnetic_order": "none", "formation_energy_with_spin_orbit_eV_per_atom": -0.347, "band_gap_with_spin_orbit_eV": 0.0, "states_at_fermi_level_with_spin_orbit_per_eV_per_atom": 0.6, "dimensions_of_bonding": 3, "is_polar": false, "nearest_neighbours_Å": {"Ni–Ni": 2.33, "Hf–Ni": 2.75, "Ni–Cu": 2.75}, "neighbours": {"Hf": "12 Ni at 2.75 Å and 4 Cu at 2.88 Å", "Ni": "6 Ni (3 at 2.33 and 3 at 2.37 Å), 3 Cu at 2.75 Å and 3 Hf at 2.75 Å [icosahedron]", "Cu": "12 Ni at 2.75 Å and 4 Hf at 2.88 Å"}, "lowest_mixture_of_other_formulas": [{"formula": "HfNi3", "space_group": "P6_3/mmc", "share_of_atoms": 0.667, "formation_energy_eV_per_atom": -0.501}, {"formula": "Cu", "share_of_atoms": 0.167}, {"formula": "Ni", "share_of_atoms": 0.167}], "energy_above_that_mixture_meV_per_atom": -12}, "notes_on_the_results": {"notes": ["The relaxed crystal is itself among the listed phases, one from OQMD.", "Weak moments appear on a coarse mesh of k-points, but not on the finest."]}, "run_times": {"relaxation_and_ground_state": ["The learned potential PET-OMat, first guess at the structure, which DFT may not use (6 atoms): 10 s on 4 vCPUs (AMD EPYC).", "r²SCAN single point, 14 runs: from 6 s (6 atoms, 432 k-points, light settings) to 57 s (12 atoms, 216 k-points, spin-polarised, light settings) on 4 vCPUs (AMD EPYC), summing to 5.4 min.", "r²SCAN relaxation (6 atoms, 8×8×8 k-mesh, spin-polarised, 5 steps): 19 s on 4 vCPUs (AMD EPYC).", "r²SCAN single point with band energies (6 atoms, 9×9×9 k-mesh, bands at 108 k-points): 17 s on 4 vCPUs (AMD EPYC).", "r²SCAN single point with density of states (6 atoms, 6×6×6 k-mesh, 12×12×12 k-mesh for the density of states): 10 s on 4 vCPUs (AMD EPYC).", "r²SCAN+SOC single point with density of states (6 atoms, 6×6×6 k-mesh, 12×12×12 k-mesh for the density of states): 12 s on 16 vCPUs (AMD EPYC).", "Together these used 29 vCPU-minutes."]}}